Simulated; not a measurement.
{"formula": "YAlO3", "space_group": "Pnma", "property": "vacancy", "of": {"defect": "Al vacancy", "charge": 0}, "method": {"name": "r²SCAN supercell, relaxed in a fixed cell", "program": "dft", "known_error": "In 25 pure metals the vacancy's energy was 0.3 eV from the measured one on average and up to 1.1 eV off, and five vacancies other than O's in compounds with a gap were 0.2 to 1.1 eV too low; no alloy or metallic compound was checked, and of magnetic compounds only two oxides, whose O vacancies were 0.3 and 0.9 eV too high."}, "notes": ["It is in a supercell of 80 atoms that repeats every 10.4 Å.", "In the compound the chemical potential of Al is at most its element's, and wherever it is lower, the vacancy costs less by as much.", "Only the neutral defect was calculated, though in a crystal with a gap a charged one may cost less.", "The remaining notes are on the crystal's structure and ground state.", "The gap in r²SCAN is typically 20 to 30% too narrow, by our tests."], "caution": "Some of these results are doubtful; see the notes after them.", "structure": {"cell": {"a": 5.326, "b": 7.378, "c": 5.18}, "sites": [["Y", "4c", 0.0528, 0.25, 0.4879], ["Al", "4a", 0, 0, 0], ["O", "4c", 0.4783, 0.25, 0.584], ["O", "8d", 0.2066, 0.5443, 0.7063]], "relaxed_in": "r²SCAN", "starting_structure": "a calculated one from the Materials Project"}, "values": {"formation_energy_with_its_atom_put_in_its_element_eV": 13.04, "the_same_with_no_atom_moved_eV": 14.35, "element_as": "fcc Al (space group Fm-3m)", "change_of_net_moment_muB": 1.0}, "ground_state": {"method": "r²SCAN", "program": "dft", "energy_above_hull_meV_per_atom": 0, "magnetic_order": "none"}, "notes_on_the_results": {"notes": ["Relaxing moves the nearest atoms: 6 O by between 0.54 Å inwards and 0.25 Å outwards. That counts only the distance from the site, and the whole move is up to 1.23 Å. The distances that shorten by 0.4 Å or more, to under 3.6 Å, are 1 O–O from 2.69 to 1.42 Å, 1 O–Y from 4.24 to 3.12 Å, 1 Al–O from 3.81 to 2.86 Å, 1 O–O from 3.17 to 2.75 Å, 1 O–O from 3.70 to 2.82 Å and 1 O–O from 3.80 to 3.13 Å.", "The crystal's gap in r²SCAN is 6.26 eV, and the vacancy leaves 2.0 electrons in it, about 0.3 eV above the valence band, and 1.0 empty states in it, about 1.0 eV above the valence band, and 2.0 empty states in it, about 4.6 eV above the valence band. Further filled levels lie up to about 0.1 eV above the valence band.", "Many real oxides, nitrides and halides trap a hole on one or two anions beside a cation's vacancy, and a functional without exact exchange tends to spread it. So such a vacancy's empty levels may lie much deeper in the gap, and nothing here shows that it is a shallow acceptor.", "A learned potential (PET-OMat) gave DFT its first guess. It also pushed the atoms around this vacancy to look for other minima, and the lowest that it reached in that way led DFT to the form that counts. Such a search can miss a still lower one. Four further starting structures for DFT had a new bond between two of the vacancy's anions. Those gave no clearly lower form. Also relaxed: the same site from a starting structure with bonded anions, 0.03 eV higher (its largest move is O's 1.29 Å and its shortest new contact is O–O at 1.42 Å); the same site from its first guess, 0.10 eV higher (its largest move is O's 0.18 Å); the same site from a starting structure with bonded anions, 0.25 eV higher (its largest move is O's 1.32 Å, its shortest new contact is O–O at 1.40 Å and its highest filled level lies about 0.3 eV above the valence band); the same site from a starting structure with bonded anions, 0.33 eV higher."]}, "run_times": {"this_property": ["The learned potential PET-OMat, relaxations of a supercell with a vacancy (79 atoms, 1 defect position): 52 s on 16 vCPUs (Intel Xeon).", "r²SCAN relaxation in a fixed cell, 13 runs (8 k-points): from 21 s (79 atoms, 5 steps) to 96 s (79 atoms, spin-polarised, 10 steps) on 16 vCPUs (AMD EPYC), summing to 13 min.", "r²SCAN single point, 18 runs (79 atoms, spin-polarised): from 21 s (8 k-points) to 90 s (3×3×3 k-mesh) on 16 vCPUs (AMD EPYC), summing to 13 min.", "r²SCAN single point, 2 runs (20 atoms): 4 s (32 k-points) and 6 s (108 k-points) on 4 vCPUs (AMD EPYC).", "Together these used 7.1 vCPU-hours.", "Its runs, timed or not, include those on the perfect crystal, but not any shared ones behind its element's energy."]}}